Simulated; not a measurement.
{"formula": "BaSrSn4", "space_group": "P2/m", "property": "relaxed structure and formation energy", "method": {"name": "r²SCAN", "program": "dft", "known_error": "On alloys and other crystals with few anions or none in our tests, it missed measured formation enthalpies by 0.05 eV per atom and volumes by 1.5% on average. Its competing phases and elements may have used any of our builds. Put on one zero, their energies agreed within 0.13 meV per atom in nine of ten, but about one magnetic run in fifty ended in another state."}, "notes": ["A learned potential took the relaxation's first steps, and DFT finished it. No distortion of lower symmetry was looked for, except any that an order of spins or orbitals brings, so the crystal may be unstable against one.", "The values with spin–orbit coupling rest on a further run, with no atom moved. All the others leave it out.", "The hull is built from a list of measured and predicted phases of these elements, in the same method. Most of those were relaxed by a learned potential and then loosely by DFT, which in a few left the potential's cell as it was.", "The states at the Fermi level are averaged over about 0.1 eV.", "A label such as Sn1 counts that element's sites, in the structure's order.", "The formation energy is relative to bcc Ba, fcc Sr (ferromagnetic in r²SCAN, unlike the real metal; the moments lower that metal by about 8 meV per Sr atom) and grey Sn.", "Our list of phases has no other structure of this formula, so none was compared."], "structure": {"cell": {"a": 5.547, "b": 4.646, "c": 8.037, "beta": 90.16}, "sites": [["Ba", "1a", 0, 0, 0], ["Sr", "1f", 0, 0.5, 0.5], ["Sn", "2m", 0.3804, 0, 0.6608], ["Sn", "2n", 0.4039, 0.5, 0.172]], "relaxed_in": "r²SCAN", "before_relaxation": {"source": "a guess, made by putting other elements into another crystal's structure, and relaxing or resizing it with learned potentials", "space_group": "P2/m", "cell": {"a": 5.487, "b": 4.648, "c": 8.032, "beta": 90.25}, "sites": [["Ba", "1a", 0, 0, 0], ["Sr", "1f", 0, 0.5, 0.5], ["Sn", "2m", 0.3771, 0, 0.6596], ["Sn", "2n", 0.406, 0.5, 0.1728]]}}, "values": {"formation_energy_eV_per_atom": -0.644, "energy_above_hull_meV_per_atom": 6, "cohesive_energy_eV_per_atom": 3.46, "band_gap_eV": 0.0, "states_at_fermi_level_per_eV_per_atom": 0.06, "unenhanced_sommerfeld_coefficient_mJ_per_K2_per_mol_of_atoms": 0.14, "density_g_per_cm3": 5.61, "volume_Å3_per_atom": 34.52, "magnetic_order": "none", "formation_energy_with_spin_orbit_eV_per_atom": -0.646, "band_gap_with_spin_orbit_eV": 0.0, "states_at_fermi_level_with_spin_orbit_per_eV_per_atom": 0.06, "dimensions_of_bonding": 3, "is_polar": false, "nearest_neighbours_Å": {"Sn–Sn": 2.91, "Sr–Sn": 3.39, "Ba–Sn": 3.45}, "neighbours": {"Ba": "6 Sn (2 at 3.45 and 4 at 3.51 Å) [octahedron, angles 83 to 97°]", "Sr": "6 Sn (4 at 3.39 and 2 at 3.46 Å) [octahedron, angles 84 to 96°]", "Sn1": "3 Sn (1 at 2.91 and 2 at 2.94 Å), 2 Sr at 3.39 Å and 1 Ba at 3.45 Å", "Sn2": "3 Sn (2 at 2.94 and 1 at 2.97 Å), 1 Sr at 3.46 Å and 2 Ba at 3.51 Å"}, "lowest_mixture_of_other_formulas": [{"formula": "BaSn2", "space_group": "P-3m1", "share_of_atoms": 0.5, "formation_energy_eV_per_atom": -0.696, "structure_is_from": "the Materials Project"}, {"formula": "SrSn2", "space_group": "P6_3mc", "share_of_atoms": 0.5, "formation_energy_eV_per_atom": -0.604, "structure_is_by_analogy": true}], "energy_above_that_mixture_meV_per_atom": 6}, "notes_on_the_results": {"notes": ["The relaxed crystal is itself among the listed phases, one built by analogy with a form of BaSrSb₄.", "No moments survive from a start with parallel spins.", "It has no gap, as the valence and conduction bands overlap, by at least 0.26 eV.", "With spin–orbit coupling it has no gap, as the valence and conduction bands overlap by at least 0.21 eV. Without it there is none, as they overlap by at least 0.26 eV. The two overlaps come from different k-points, so a change in them needn't all be the coupling's."]}, "run_times": {"relaxation_and_ground_state": ["The learned potential PET-MAD, first guess at the structure, which DFT may not use (6 atoms): 9 s on 4 vCPUs (AMD EPYC).", "r²SCAN single point, 4 runs (6 atoms): from 6 s (60 k-points, light settings) to 13 s (48 k-points, spin-polarised) on 4 vCPUs (AMD EPYC), summing to 40 s.", "r²SCAN relaxation (6 atoms, 90 k-points, 5 steps): 22 s on 4 vCPUs (AMD EPYC).", "r²SCAN single point with band energies, 2 runs (6 atoms, 120 k-points): 9 s (bands at 193 k-points) and 17 s (bands at 983 k-points) on 16 vCPUs (AMD EPYC).", "r²SCAN single point with band energies, 2 runs (6 atoms, 120 k-points): 10 s (bands at 15 k-points) and 13 s (bands at 45 k-points) on 4 vCPUs (AMD EPYC).", "r²SCAN single point with density of states (6 atoms, 96 k-points, 768-point k-mesh for the density of states): 9 s on 16 vCPUs (AMD EPYC).", "r²SCAN+SOC single point with density of states (6 atoms, 96 k-points, 768-point k-mesh for the density of states): 1.7 min on 16 vCPUs (AMD EPYC).", "r²SCAN+SOC single point with band energies (6 atoms, 96 k-points, bands at 14 k-points): 10 s on 16 vCPUs (AMD EPYC).", "Together these used 45 vCPU-minutes."]}}